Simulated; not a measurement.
{"formula": "Sn", "space_group": "I4_1/amd", "property": "dilute substitutional solute", "of": {"solute": "Ga"}, "method": {"name": "r²SCAN supercell, relaxed in a fixed cell and corrected for its strain", "program": "dft", "known_error": "In pure non-magnetic metals, plain r²SCAN missed 22 measured heats of solution by 0.13 eV on average and up to 0.5, 32 changes of volume by 0.6 Å³ and up to 3.8, with transition metals' the worst, and 18 bindings with a vacancy by 0.07 eV and up to 0.2, and all three heats at saturation were 0.3 to 0.7 eV too high."}, "notes": ["One atom of Ga took the place of one of Sn in a supercell of 48 atoms that repeats every 11.8 Å, and the atoms were relaxed in the fixed cell.", "No site between the atoms was calculated. Each relaxation kept its starting symmetry, so a lower form with less would have been missed. Zero-point motion and the entropy of vibrations are left out.", "The values leave out spin–orbit coupling.", "The remaining notes are on the crystal's structure and ground state.", "A real form can lie above another if it is made at high pressure or temperature. DFT can also misrank two forms, as r²SCAN puts rutile above anatase, and hcp Co above bcc.", "r²SCAN puts grey tin, the reference for Sn, about 0.1 eV per atom too far below white tin, the metal (against the real difference in Mehl et al., arXiv:2010.07168). So a metal's formation energy can be about 0.1 eV too high for each Sn atom, as our fit to measured intermetallics also finds, with a wide scatter. That changes its energy above the hull only where elemental Sn is a competing phase."], "caution": "The crystal's structure or ground state is in some doubt; see the notes after the results.", "structure": {"origin_choice": 2, "cell": {"a": 5.881, "c": 3.19}, "sites": [["Sn", "4a", 0, 0.75, 0.125]], "relaxed_in": "r²SCAN", "starting_structure": "a measured one from the Crystallography Open Database"}, "values": {"replaces": "Sn", "heat_of_solution_from_its_element_eV": 0.2, "the_same_with_the_replaced_atom_put_in_its_reference_form_eV": 0.07, "heat_of_solution_at_saturation_eV": null, "change_of_volume_Å3_per_solute_atom": -9.5, "strongest_binding_with_a_neighbouring_vacancy_eV": -0.03}, "ground_state": {"method": "r²SCAN", "program": "dft", "energy_above_hull_meV_per_atom": 126, "magnetic_order": "none"}, "notes_on_the_results": {"notes": ["Its heat of solution is 0.07 eV, counted from α-Ga (space group Cmce). None of the compounds of Ga that were calculated would form first, so the heat at saturation is the same. The higher that is, the less dissolves. The heats in these notes put the replaced atom in its element's reference form, which by this method lies 126 meV per atom below the host. That lowers them by as much, or by more where a compound sets one. The heat at saturation isn't settled for this form of the host, and is only for information.", "Relaxing moves the nearest atoms: 6 Sn by 0.12 Å inwards on average. By the cell's stress and the host's bulk modulus, each atom of Ga would shrink the crystal by 9.5 Å³, or 35% of a mean atom's volume. No moment was put on the solute.", "Its binding energy with a vacancy of Sn at 3.05 Å is −0.03 eV, so they repel. There the Ga moves 0.29 Å away from the empty site. With other neighbours it is −0.05 eV for Sn at 3.19 Å. Each is counted from the solute and the vacancy in cells of their own, with every cell corrected for its strain.", "The remaining notes are on the crystal's structure and ground state.", "Another structure of this formula, a measured one (COD 9008568) in space group Fd-3m, lies 126 meV per atom below the crystal."]}, "run_times": {"this_property": ["Choice of a supercell: 3 s on 16 vCPUs (Intel Xeon).", "r²SCAN single point, 3 runs (2 atoms, 3,000 k-points): 8 s each on 4 vCPUs (AMD EPYC), summing to 24 s.", "r²SCAN single point, 4 runs (5×5×5 k-mesh): from 84 s (48 atoms) to 3.0 min (47 atoms) on 16 vCPUs (AMD EPYC), summing to 8.0 min.", "r²SCAN relaxation in a fixed cell, 8 runs (16 k-points): from 35 s (48 atoms, 5 steps) to 61 s (47 atoms, 6 steps) on 16 vCPUs (AMD EPYC), summing to 5.7 min.", "Together these used 3.7 vCPU-hours.", "Its runs, timed or not, include those on the perfect crystal, but not any shared ones behind its elements' energies and its competing phases."]}}